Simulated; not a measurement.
{"property": "formation energy and charge levels of a defect in a 2D semiconductor or insulator", "host": "monolayer HfSe₂ (1T)", "formula": "HfSe2", "defect": "Mo on a site of Hf", "symbol": "Mo_Hf", "series": ["Atoms on a site of Hf, in monolayer HfSe₂, with what is put in changing", "Monolayers with Mo on the site of a cation, with the host changing"], "method": "Plane-wave PAW DFT in our DFT code, on a free-standing monolayer that repeats only in its plane, with no symmetry and no vibrations. r²SCAN+rVV10 made 60 rough relaxations in a cell of 36 sites at one k-point, from different sites, remade bonds, random moves and net spins, and from the lowest neutral shapes among 120 relaxations in the learned potential PET-MAD and in another. r²SCAN+rVV10 relaxed the lowest few at each charge in the main cell of 108 sites at Γ, and HSE06, which has no dispersion here, relaxed the lowest few of those, and each charge's shape at the next. r²SCAN+rVV10 also tried HSE06's lowest. rev-vdW-DF2 relaxed only r²SCAN+rVV10's lowest, or failing that HSE06's. Each of these three functionals has its own lattice, which is held. Forces were brought under 0.025 eV/Å. The charges from −2 to +2 were tried. The screened hybrid is a single point on HSE06's structure. It is r²SCAN with a share of exact exchange that follows the sheet's calculated screening, from 8% at short range to 100% at long range. Spin–orbit coupling is only in the values that name it, which are single points with any moment along the normal. Each listed charge's lowest state in the main cell was tested by our DFT code's search for lower electronic states. A charged cell is corrected to a lone defect by our own form of the dielectric-slab correction (after Komsa and others, Phys. Rev. X 4, 031044), with r²SCAN+rVV10's static polarisabilities and the far atoms' potentials.", "lab_check_and_known_error": "This kind missed its lab check for levels, sites and ionisation energies, and passed it for the type of doping. The levels were measured by tunnelling in Mo and W dichalcogenides on substrates, while these sheets are free, and are themselves uncertain by 0.1 to 0.35 eV. With spin–orbit shifts added, HSE06's one-electron levels missed 21 measured depths by 0.30 eV on average (14% of the gap, against a mark of 10%), mostly by being shallower, and ordered 87% of clearly different pairs rightly. Its charge transition levels missed 12 by 0.29 eV (15%), the screened hybrid's by 0.27 (14%), and both ordered only 55% rightly. HSE06 had the measured type of doping in 24 of 26 cases, and the site, shape or spin in 10 of 14, some of them measured on thicker crystals, and two hosts' ionisation energies missed by 3% on average. Before doubtful measurements were set aside those were 25 of 29, 10 of 15 and, for three hosts, 6%. No formation energy was checked against a measurement. In r²SCAN+rVV10, and mostly in Mo and W dichalcogenides, a cell about twice as large moved formation energies and levels by 0.02 eV on average (under 1% of the mean energy or gap), though a shallow carrier's can move by 0.2. In that functional VASP repeated 49 formation energies to 0.02 eV on average (0.7% of their mean size), and 99 levels to under 0.01 eV (0.3% of the gap). In 59 cases from across this kind, a search with three times the starts found an HSE06 state that was over 0.1 eV lower (4% of a typical gap) at 10 of 195 charges, by up to 0.85 eV, though at none in a Mo or W dichalcogenide.", "definitions": "A defect counts as named while its guests stay near their sites and no other atom leaves its own by most of a bond. Other defects of the same atoms, such as swaps, weren't searched in full. Charge transition levels are thermodynamic, between the lowest shapes and spins found at each charge, and include the weakly screened energy of charging a sheet in vacuum. Of the band gaps, only the screened hybrid's and G₀W₀'s have that energy too, so a level just beyond another method's edge (a negative depth) can be inside a free sheet's gap. The screened hybrid's depths can be a few tenths of an eV too large, as its gap is mostly wider than G₀W₀'s and lacks spin–orbit coupling. A substrate or a dielectric would narrow the gap, and make donors and acceptors shallower. A carrier spreads over the cell if its mean weight on the outer half of the atoms is over 60% of that on all. A charge that is only such a carrier isn't counted, and a method that doesn't hold a charge has no value for its levels. A defect that is positive at mid-gap acts as a donor, and one that is negative as an acceptor, while a neutral one may still be a deep trap. There two charges are given where a level lies within 0.1 eV, and a neutral defect's spread carrier counts as given up. The screening length is 2π times the in-plane polarisability. One-electron levels are Kohn–Sham eigenvalues above that method's valence band, aligned by the far atoms with no charge correction. They're among the ten bands on either side of the last filled one, less those that spread over the cell. Without spin or spin–orbit coupling each holds two electrons. HSE06's solid reservoirs have r²SCAN+rVV10's cells, which are scaled to its own minimum unless they hold layers, chains or molecules. In a limit that is rich in one of the host's elements, the monolayer sets the other's, and no further compound is considered. A method in which the monolayer is unstable against its elements has no such limits. Heights count from the bent sheet, and nearest atoms are in Å from the defect's middle, with z along the normal. Moments are Hirshfeld's. A small v is a vacancy.", "notes": ["Mo_Hf(0) is counted, in r²SCAN+rVV10 and the runs that start from it, with a net spin of 2 μB (but nearer 4 with spin–orbit coupling, where it's free).", "Mo_Hf(0) has another spin within 0.05 eV in HSE06, so its spin is undecided.", "At the charge +1, HSE06 didn't hold a further hole at the defect.", "At the charge -2, HSE06 didn't hold a further electron at the defect."], "host_values": {"lattice_constants_Å": {"HSE06": [3.771], "r²SCAN+rVV10": [3.755], "rev-vdW-DF2": [3.75]}, "bonds_in_HSE06_Å": {"Hf–Se": [2.68]}, "band_gap_eV": {"HSE06": 1.36, "screened hybrid": 2.06, "r²SCAN+rVV10": 0.95, "rev-vdW-DF2": 0.57, "r²SCAN+rVV10 with spin–orbit coupling": 0.78, "G₀W₀ from r²SCAN, on HSE06's structure": 2.03}, "valence_band_from_the_vacuum_eV": {"HSE06": -6.14, "screened hybrid": -6.49, "r²SCAN+rVV10": -5.9, "rev-vdW-DF2": -5.69, "r²SCAN+rVV10 with spin–orbit coupling": -5.71}, "static_screening_length_in_r²SCAN+rVV10_Å": 133.8, "formation_energy_eV_per_formula_unit": {"HSE06": -4.65, "r²SCAN+rVV10": -4.4, "rev-vdW-DF2": -3.82}}, "formation_energy_when_neutral_eV": {"caution": "Some of these results are doubtful; see the notes after them.", "from bcc Mo and hcp Hf": {"HSE06": 3.78, "r²SCAN+rVV10": 3.71, "rev-vdW-DF2": 3.52}, "on the two limits": "They are lower bounds, since a guest's own compounds with the host's elements may form first, which can raise them by several eV.", "Hf-rich, with Mo from bcc Mo": {"HSE06": 3.78, "r²SCAN+rVV10": 3.71, "rev-vdW-DF2": 3.52}, "Se-rich, with Mo from bcc Mo": {"HSE06": -0.87, "r²SCAN+rVV10": -0.69, "rev-vdW-DF2": -0.3}, "notes_on_the_results": {"caution": ["A carrier spreads over the cell, so this value depends on the cell's size. In r²SCAN+rVV10 it moves by +0.10 eV from Γ to the zone's boundary. At the charge 0, r²SCAN+rVV10 has another shape or spin than HSE06, and rev-vdW-DF2 starts from that."]}}, "charge_with_the_Fermi_level_at_mid_gap": {"HSE06": "-1", "screened hybrid": "-1", "r²SCAN+rVV10": "-1", "rev-vdW-DF2": "-1"}, "charges_stable_within_the_gap": {"HSE06": [0, -1], "screened hybrid": [0, -1]}, "charge_transition_levels": [{"transition": "(+2/0)", "caution": "Some of these results are doubtful; see the notes after them.", "from_the_vacuum_eV": {"HSE06": -6.5, "screened hybrid": -6.5, "r²SCAN+rVV10": -6.36, "rev-vdW-DF2": -6.05, "r²SCAN+rVV10 with spin–orbit coupling": -6.4}, "above_the_valence_band_eV": {"HSE06": -0.37, "screened hybrid": -0.01, "r²SCAN+rVV10": -0.46, "rev-vdW-DF2": -0.36, "r²SCAN+rVV10 with spin–orbit coupling": -0.69}, "below_the_conduction_band_eV": {"HSE06": 1.73, "screened hybrid": 2.07, "r²SCAN+rVV10": 1.41, "rev-vdW-DF2": 0.92, "r²SCAN+rVV10 with spin–orbit coupling": 1.47}, "notes_on_the_results": {"caution": ["A carrier spreads over the cell at one of the two charges, so this value depends on the cell's size. In r²SCAN+rVV10 it moves by -0.03 eV from Γ to the zone's boundary. At the charge 0, r²SCAN+rVV10 has another shape or spin than HSE06, and rev-vdW-DF2 starts from that."]}}, {"transition": "(0/-1)", "caution": "Some of these results are doubtful; see the notes after them.", "from_the_vacuum_eV": {"HSE06": -5.93, "screened hybrid": -5.96, "r²SCAN+rVV10": -5.73, "rev-vdW-DF2": -5.53, "r²SCAN+rVV10 with spin–orbit coupling": -5.55}, "above_the_valence_band_eV": {"HSE06": 0.21, "screened hybrid": 0.53, "r²SCAN+rVV10": 0.17, "rev-vdW-DF2": 0.16, "r²SCAN+rVV10 with spin–orbit coupling": 0.17}, "below_the_conduction_band_eV": {"HSE06": 1.16, "screened hybrid": 1.52, "r²SCAN+rVV10": 0.78, "rev-vdW-DF2": 0.4, "r²SCAN+rVV10 with spin–orbit coupling": 0.62}, "notes_on_the_results": {"caution": ["A carrier spreads over the cell, so this is a shallow, band-like level whose depth is mostly set by the cell's size, above all in the screened hybrid. In r²SCAN+rVV10 it moves by -0.03 eV from Γ to the zone's boundary. At the charge 0, r²SCAN+rVV10 has another shape or spin than HSE06, and rev-vdW-DF2 starts from that."]}}], "agreement_of_the_methods": "HSE06, r²SCAN+rVV10 and rev-vdW-DF2 agree on the sign of the formation energy from the elements, and span 0.26 eV, or 7% of the largest. HSE06, screened hybrid, r²SCAN+rVV10 and rev-vdW-DF2 agree on its charge at mid-gap. From the vacuum, the 4 functionals' (+2/0) levels span 0.45 eV, or 33% of HSE06's gap. From the vacuum, the 4 functionals' (0/-1) levels span 0.43 eV, or 32% of HSE06's gap.", "states": [{"charge": 2, "method": "HSE06", "net_spin_μB": 0, "structure": "One Mo lies 0.28 Å along the normal and 0.36 Å sideways from a site of Hf, with 6 Se at 2.38 (×2), 2.41, 2.64, 2.75 and 2.79 Å and 4 Hf at 3.59 (×2), 3.89 and 3.91 Å.", "Bader_charges_e": ["Mo +1.39"], "one_electron_levels_in_the_gap_eV": {"HSE06": ["0.68 (×2): empty, 44% on Mo, 43% on Se, 13% on Hf", "0.73: empty, 49% on Se, 39% on Mo, 12% on Hf"], "r²SCAN+rVV10 with spin–orbit coupling": ["0.08 (×2): empty", "0.15 (×2): empty", "0.28 (×2): empty"]}, "charge_correction_eV": 1.75, "nearest_atoms": ["Mo 0.00 0.00 -0.29", "Se -1.50 1.27 -1.60", "Se 0.38 -1.95 -1.59", "Se -1.43 -0.83 1.47", "Se 0.27 2.13 1.44", "Se 2.00 -0.86 1.45", "Se 2.07 1.18 -1.44", "Hf -3.58 0.15 -0.06", "Hf -1.64 -3.19 -0.06", "Hf 4.05 0.15 0.07", "Hf 2.17 3.41 0.06", "Hf -1.55 3.54 0.13", "Hf 2.31 -3.13 0.14"]}, {"charge": 0, "method": "HSE06", "net_spin_μB": 4, "structure": "One Mo lies on a site of Hf, with 6 Se at 2.65 Å and 6 Hf at 3.68 Å.", "largest_moments_μB": ["Mo 2.36", "Se 0.07", "Se 0.07", "Se 0.07", "Se 0.07", "Se 0.07", "Se 0.07"], "Bader_charges_e": ["Mo +1.20"], "holes_spread_over_the_cell": 1, "one_electron_levels_in_the_gap_eV": {"HSE06": [], "r²SCAN+rVV10 with spin–orbit coupling": []}, "nearest_atoms": ["Mo 0.00 0.00 0.00", "Se 1.85 1.07 -1.57", "Se -1.85 -1.07 1.57", "Se 0.00 -2.14 -1.58", "Se 0.00 2.14 1.58", "Se 1.85 -1.07 1.58", "Se -1.85 1.07 -1.58", "Hf 1.84 -3.19 0.00", "Hf -1.84 3.19 0.00", "Hf 1.84 3.19 0.00", "Hf -1.84 -3.19 0.00", "Hf 3.68 0.00 0.00", "Hf -3.68 0.00 -0.01"], "next_states_found": [{"higher_by_eV": {"HSE06": 0.0}, "net_spin_μB": 2, "structure": "One Mo lies on a site of Hf, with 6 Se at 2.66 Å and 6 Hf at 3.68 Å."}]}, {"charge": -1, "method": "HSE06", "net_spin_μB": 3, "structure": "One Mo lies on a site of Hf, with 6 Se at 2.66 Å and 6 Hf at 3.68 Å.", "largest_moments_μB": ["Mo 2.37", "Se 0.06", "Se 0.06", "Se 0.05", "Se 0.05", "Se 0.05", "Se 0.05"], "Bader_charges_e": ["Mo +1.21"], "one_electron_levels_in_the_gap_eV": {"HSE06": [], "r²SCAN+rVV10 with spin–orbit coupling": []}, "charge_correction_eV": 0.44, "nearest_atoms": ["Mo 0.00 0.00 0.00", "Se 1.86 1.07 -1.57", "Se 0.00 -2.14 -1.57", "Se 1.85 -1.07 1.58", "Se -1.86 -1.07 1.57", "Se 0.00 2.14 1.57", "Se -1.85 1.07 -1.58", "Hf -1.84 3.19 0.00", "Hf 1.84 -3.19 0.01", "Hf 1.84 3.19 0.01", "Hf -1.84 -3.19 -0.01", "Hf 3.68 0.00 0.01", "Hf -3.68 0.00 -0.01"]}], "run_times": ["r²SCAN+rVV10 single point in our DFT code (36 atoms): 17 s on 4 vCPUs (AMD EPYC).", "r²SCAN+rVV10 rough relaxations of the search, up to eight in turn, in our DFT code, 16 runs (36 atoms): 57 to 2,036 s each on 4 vCPUs (AMD EPYC, Intel Xeon).", "relaxations with a learned potential, and not DFT (36 atoms): 9 s on one shared H100.", "relaxations with the learned potential PET-MAD, and not DFT (36 atoms): 79 s on 16 vCPUs (AMD EPYC).", "r²SCAN+rVV10 single point in our DFT code, 5 runs (108 atoms): 52 to 172 s each on 16 vCPUs (AMD EPYC, Intel Xeon).", "r²SCAN+rVV10 relaxation in our DFT code, 7 runs (108 atoms): 166 to 869 s each on 16 vCPUs (AMD EPYC, Intel Xeon).", "HSE06 single point in our DFT code (108 atoms): 14 s on one H200.", "HSE06 relaxation in our DFT code, 3 runs (108 atoms): 448 to 6,265 s each on 16 vCPUs (AMD EPYC, Intel Xeon).", "HSE06 relaxation in our DFT code, 5 runs (108 atoms): 17 to 54 s each on one H200.", "HSE06 relaxation in our DFT code (108 atoms): 46 s on one H100.", "HSE06 search for a lower electronic state in our DFT code (108 atoms): 2,186 s on 32 vCPUs (Intel Xeon).", "r²SCAN+rVV10 search for a lower electronic state in our DFT code, 3 runs (108 atoms): 374 to 1,316 s each on 16 vCPUs (Intel Xeon).", "screened hybrid single point in our DFT code (108 atoms): 35 s on one H200.", "screened hybrid single point with a search for a lower electronic state in our DFT code (108 atoms): 67 s on one H100.", "rev-vdW-DF2 single point in our DFT code (108 atoms): 38 s on 16 vCPUs (AMD EPYC).", "rev-vdW-DF2 relaxation with a search for a lower electronic state in our DFT code, 3 runs (108 atoms): 123 to 466 s each on 16 vCPUs (AMD EPYC, Intel Xeon).", "r²SCAN+rVV10 spin–orbit single point in our DFT code (108 atoms): 21 s on one H100.", "r²SCAN+rVV10 spin–orbit single point with a search for a lower electronic state in our DFT code (108 atoms): 28 s on one H100.", "HSE06 search for a lower electronic state in our DFT code, 2 runs (108 atoms): 42 to 97 s each on one H200.", "screened hybrid single point with a search for a lower electronic state in our DFT code, 2 runs (108 atoms): 113 to 196 s each on one H200.", "r²SCAN+rVV10 spin–orbit single point with a search for a lower electronic state in our DFT code, 2 runs (108 atoms): 39 to 45 s each on one H200."]}